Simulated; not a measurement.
{"formula": "Sr2La2CuMnO8", "space_group": "Pmmm", "property": "electric field gradients and quadrupole couplings", "method": {"name": "r²SCAN+U (U = 3 eV on Cu and 1.7 eV on Mn)", "program": "dft", "known_error": "In our tests on 74 crystals, none a known magnet or with a U, 83 quadrupole couplings lay typically 10% from the measured ones, but small ones can be far off, and in four salts with nearly degenerate d orbitals Fe's Mössbauer splittings were mostly 1.6 to 3 times too large."}, "notes": ["The gradients are for atoms at rest. Vzz is the tensor's principal value of largest size. A coupling is the size of eQVzz/h, for the isotope's tabulated quadrupole moment Q (Stone, IAEA, INDC(NDS)-0833, 2021). A site's number counts its element's sites in the structure's order.", "The gradients are those of the magnetic state, whose order, uneven filling of the orbitals or slight distortion can give a site a gradient or an asymmetry that the structure's symmetry forbids. Where it makes a site's atoms differ, the largest is given. An NQR line leaves out the hyperfine field of that order, which would split it.", "The remaining notes are on the crystal's structure and ground state.", "r²SCAN+U can choose the wrong magnetic order, or give one to a crystal that really has none.", "With a U, an order of the d orbitals can distort a crystal far more than it really does."], "caution": "The crystal's structure or ground state is in some doubt; see the notes after the results.", "structure": {"cell": {"a": 3.843, "b": 3.892, "c": 12.386}, "sites": [["Sr", "2q", 0, 0, 0.3625], ["La", "2t", 0.5, 0.5, 0.1427], ["Cu", "1a", 0, 0, 0], ["Mn", "1h", 0.5, 0.5, 0.5], ["O", "1b", 0.5, 0, 0], ["O", "1d", 0.5, 0, 0.5], ["O", "1e", 0, 0.5, 0], ["O", "1g", 0, 0.5, 0.5], ["O", "2q", 0, 0, 0.1667], ["O", "2t", 0.5, 0.5, 0.3326]], "relaxed_in": "r²SCAN+U (U = 3 eV on Cu and 1.7 eV on Mn)", "starting_structure": "a calculated one from the Alexandria database"}, "values": {"sites": {"Sr": {"Vzz_1e21_V_per_m2": -4.87, "asymmetry": 0.0, "isotope": "87Sr", "quadrupole_coupling_size_MHz": 35.9, "highest_NQR_line_MHz": 5.99}, "La": {"Vzz_1e21_V_per_m2": -11.4, "asymmetry": 0.02, "isotope": "139La", "quadrupole_coupling_size_MHz": 56.6, "highest_NQR_line_MHz": 12.1}, "Cu": {"Vzz_1e21_V_per_m2": -13.4, "asymmetry": 0.25, "Vzz_axis": "along b (towards a neighbouring O)", "isotope": "63Cu", "quadrupole_coupling_size_MHz": 71.2, "highest_NQR_line_MHz": 35.9}, "Mn": {"Vzz_1e21_V_per_m2": 4.48, "asymmetry": 0.19, "isotope": "55Mn", "quadrupole_coupling_size_MHz": 35.7, "highest_NQR_line_MHz": 10.6}, "O1": {"Vzz_1e21_V_per_m2": 8.72, "asymmetry": 0.06, "isotope": "17O", "quadrupole_coupling_size_MHz": 5.4, "highest_NQR_line_MHz": 1.62}, "O2": {"Vzz_1e21_V_per_m2": 10.5, "asymmetry": 0.02, "isotope": "17O", "quadrupole_coupling_size_MHz": 6.48, "highest_NQR_line_MHz": 1.94}, "O3": {"Vzz_1e21_V_per_m2": 6.5, "asymmetry": 0.03, "isotope": "17O", "quadrupole_coupling_size_MHz": 4.02, "highest_NQR_line_MHz": 1.21}, "O4": {"Vzz_1e21_V_per_m2": 10.3, "asymmetry": 0.0, "isotope": "17O", "quadrupole_coupling_size_MHz": 6.38, "highest_NQR_line_MHz": 1.92}, "O5": {"Vzz_1e21_V_per_m2": 1.97, "asymmetry": 0.09, "isotope": "17O", "quadrupole_coupling_size_MHz": 1.22, "highest_NQR_line_MHz": 0.365}, "O6": {"Vzz_1e21_V_per_m2": 4.74, "asymmetry": 0.04, "isotope": "17O", "quadrupole_coupling_size_MHz": 2.94, "highest_NQR_line_MHz": 0.88}}}, "ground_state": {"method": "r²SCAN+U", "program": "dft", "energy_above_hull_meV_per_atom": 59, "magnetic_order": "antiferromagnetic"}, "notes_on_the_results": {"notes": ["By Löwdin's projections, Cu's d orbitals hold 9.18 electrons, and dxy + dx²−y² − (dxz + dyz)/2 − dz² is −0.25, with z along the axis of Vzz. These counts move charge from anions to cations, so they compare only between sites with like neighbours, and to about 0.03 electron. A positive imbalance makes Vzz more positive, but uneven p orbitals, which aren't counted, often outweigh it.", "At Sr, La, Mn, O1, O2, O3, O4, O5 and O6, a coarser mesh of k-points may change the gradient by up to a quarter, or by 0.04 × 10²¹ V/m² where it is small.", "The remaining notes are on the crystal's structure and ground state.", "The crystal's structure is within 0.1 Å of space group P4/mmm.", "The crystal's relaxation began in space group P4/mmm with 14 atoms in the primitive cell, and didn't keep that symmetry.", "The electrons with a U may settle in several states, and this is the lowest that a search found in this cell.", "The crystal comes out as a metal with its U, which suits insulators: a U favours moments, and an order of charges or orbitals that would open a gap can be missed."]}, "run_times": {"this_property": ["r²SCAN+U single point with electric field gradients, 2 runs (56 atoms, spin-polarised): 4.0 min (72 k-points) and 5.0 min (168 k-points) on 16 vCPUs (Intel Xeon).", "r²SCAN+U single point (56 atoms, 128 k-points, spin-polarised): 4.2 min on 32 vCPUs (Intel Xeon).", "Together these used 4.6 vCPU-hours."]}}